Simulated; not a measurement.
{"formula": "LiFePO4", "space_group": "Cmcm", "property": "relaxed structure and formation energy", "method": {"name": "r²SCAN+U (U = 2.5 eV on Fe)", "program": "dft", "known_error": "On oxides and halides with a U in our tests, it missed measured formation enthalpies by 0.03 eV per atom and volumes by 1% on average. Its competing phases and elements may have used one too. Put on one zero, their energies agreed within 0.13 meV per atom in nine of ten, but about one magnetic run in fifty ended in another state."}, "notes": ["A learned potential took the relaxation's first steps, and DFT finished it. No distortion of lower symmetry was looked for, except any that an order of spins or orbitals brings, so the crystal may be unstable against one.", "The hull is built from a list of measured and predicted phases of these elements, in the same method. Most of those were relaxed by a learned potential and then loosely by DFT, which in a few left the potential's cell as it was.", "The energies of the metals with a U, and of O₂, F₂ and Cl₂, each have a shift that is fitted to measured formation enthalpies.", "A label such as O1 counts that element's sites, in the structure's order.", "The measured crystal that matches it was made under high pressure, and may be only metastable at normal pressure.", "The formation energy is relative to bcc Li, Fe's fitted energy, black P (measured enthalpies usually start from red P or else from white P, which lies higher) and O₂'s fitted energy.", "A real form can lie above another if it is made at high pressure or temperature. DFT can also misrank two forms, as r²SCAN puts rutile above anatase, and hcp Co above bcc.", "In our tests on oxides, the gap in r²SCAN with a U missed measured ones by 0.5 eV on average, and was about as often too wide as too narrow.", "r²SCAN+U can choose the wrong magnetic order, or give one to a crystal that really has none."], "caution": "Some of these results are doubtful; see the notes after them.", "values": {"formation_energy_eV_per_atom": -2.351, "energy_above_hull_meV_per_atom": 12, "band_gap_eV": 3.51, "gap_is_direct": false, "least_direct_gap_eV": 3.55, "density_g_per_cm3": 3.7, "volume_Å3_per_atom": 10.13, "magnetic_order": "antiferromagnetic", "kind_of_order_is_decided_in_this_method": true, "net_moment_μB_per_formula_unit": 0.0, "dimensions_of_bonding": 3, "is_polar": false, "nearest_neighbours_Å": {"P–O": 1.53, "Li–O": 1.96, "Fe–O": 2.05}, "neighbours": {"Li": "4 O (2 at 1.96 and 2 at 2.06 Å) [LiO₄, with angles of 74, 108 and 135°]", "Fe": "6 O (2 at 2.05 and 4 at 2.21 Å) [FeO₆ octahedron]", "P": "4 O (2 at 1.53 and 2 at 1.56 Å)", "O1": "1 P at 1.53 Å, 1 Li at 1.96 Å and 1 Fe at 2.05 Å", "O2": "1 P at 1.56 Å, 1 Li at 2.06 Å and 2 Fe at 2.21 Å"}, "shortest_distances_of_other_pairs_Å": {"Fe–Fe": 3.07, "Li–Fe": 3.17}, "lowest_mixture_of_other_formulas": [{"formula": "Fe3(PO4)2", "space_group": "P2_1/c", "share_of_atoms": 0.619, "formation_energy_eV_per_atom": -2.156, "structure_is_from": "the Materials Project"}, {"formula": "Li3PO4", "space_group": "Pmn2_1", "share_of_atoms": 0.381, "formation_energy_eV_per_atom": -2.662, "structure_is_from": "the Materials Project"}], "energy_above_that_mixture_meV_per_atom": -2}, "measured": ["Measured at an unlisted temperature: a = 5.523 Å, b = 8.256 Å and c = 6.158 Å (Garcia-Moreno et al., Journal of Materials Chemistry 13, 1570, 2001; COD 7222395). That crystal was made under high pressure. The relaxed volume is 1.0% larger. In the measured cell, the relaxed fractional coordinates put every atom within 0.10 Å of its measured place.", "Measured on LiFePO4 (olivine, Pnma): density 3.6 g/cm³ (theoretical (X-ray) density).", "Measured on LiFePO4 (olivine, Pnma): density 3.6 g/cm³ (theoretical density).", "Measured on LiFePO4 (triphylite, Pnma): density 3.58 g/cm³.", "Measured on LiFePO4 (Pnma): formation enthalpy -1616 kJ/mol (high-temperature drop calorimetry).", "Measured on LiFePO4 (triphylite, Pnma): formation enthalpy -1616 kJ/mol, or -2.393 eV/atom (298 K).", "Measured on LiFePO4 (triphylite, Pnma): formation enthalpy -1616 kJ/mol (298 K).", "Measured on LiFePO4 (orthorhombic olivine, Pnma): saturation moment per atom 0.6286 μB (single crystal, in a saturating field, 5 K, pulsed-field magnetization).", "Measured on LiFePO4 (Pnma): volume 10.41 Å³/atom (293 K, diffraction).", "Measured on LiFePO4 (Pnma): volume 10.40 Å³/atom (293 K, diffraction).", "Measured on LiFePO4 (Pnma): volume 10.39 Å³/atom (293 K, diffraction)."], "structure": {"cell": {"a": 5.588, "b": 8.252, "c": 6.15}, "sites": [["Li", "4c", 0, 0.3358, 0.25], ["Fe", "4a", 0, 0, 0], ["P", "4c", 0, 0.6494, 0.25], ["O", "8f", 0, 0.2458, 0.5449], ["O", "8g", 0.2217, 0.5349, 0.25]], "relaxed_in": "r²SCAN+U (U = 2.5 eV on Fe)", "before_relaxation": {"source": "a measured one from the Crystallography Open Database", "space_group": "Cmcm", "cell": {"a": 5.523, "b": 8.256, "c": 6.158}, "sites": [["Li", "4c", 0, 0.324, 0.25], ["Fe", "4a", 0, 0, 0], ["P", "4c", 0, 0.6496, 0.25], ["O", "8f", 0, 0.247, 0.543], ["O", "8g", 0.228, 0.533, 0.25]]}}, "notes_on_the_results": {"notes": ["Through its 4 O, Li shares an edge with 1 P, and corners with 6 Fe and 2 P. Through its 6 O, Fe shares edges with 2 Fe, and corners with 6 Li and 6 P. Through its 4 O, P shares an edge with 1 Li, and corners with 2 Li and 6 Fe.", "The crystal lies 12 meV per atom above another structure of this formula, a measured one (COD 4001845) in space group Pnma. That structure has a formation energy of −2.363 eV per atom and 10.4 Å³ per atom, and is listed with 28 atoms in its primitive cell. On its own mesh of k-points, that structure's gap is 3.4 eV in r²SCAN+U (a full calculation may find another magnetic order, and a gap that differs by about 1 eV).", "The relaxed crystal is itself among the listed phases, one from the Materials Project, and the Materials Project or the COD lists a sample in its space group.", "In rougher runs, whose k-points may differ, another magnetic order lies only 1.5 meV per Fe above the one that is given, and has a gap in r²SCAN+U that is about 0.6 eV narrower.", "Occupations of the d shells' natural orbitals, out of 1 for each spin, with U = 2.5 eV on Fe: Fe, majority 1.00 × 3, 0.99 × 2 and minority 0.99, 0.11, 0.07, 0.03, 0.02.", "The electrons with a U may settle in several states, and this is the lowest that a search found in this cell.", "The band gap is indirect, from the zone-boundary point k = (0.5, 0.5, 0) to the zone-boundary point k = (0, 1, 0). The least direct gap lies at the zone-boundary point k = (0.5, 0.5, 0). Here k is in the reciprocal axes of the conventional cell."]}, "run_times": {"relaxation_and_ground_state": ["The learned potential PET-OMat, first guess at the structure, which DFT may not use (14 atoms): 9 s on 4 vCPUs (AMD EPYC).", "r²SCAN+U single point, 17 runs: from 5 s (14 atoms, 48 k-points, light settings) to 21 s (28 atoms, 32 k-points, spin-polarised, light settings) on 4 vCPUs (AMD EPYC), summing to 3.2 min.", "r²SCAN+U single point, 2 runs (14 atoms, 288 k-points, spin-polarised): 11 to 13 s each on 16 vCPUs (AMD EPYC).", "r²SCAN+U search for the lowest filling of the orbitals, 2 runs (14 atoms, 3×3×3 k-mesh, spin-polarised, light settings): 8 to 48 s each on 4 vCPUs (AMD EPYC).", "r²SCAN+U relaxation (14 atoms, 60 k-points, spin-polarised, 7 steps): 9 s on 16 vCPUs (AMD EPYC).", "r²SCAN+U single point with band energies, 2 runs (14 atoms, 288 k-points, spin-polarised): 13 s (bands at 31 k-points) and 14 s (bands at 112 k-points) on 16 vCPUs (AMD EPYC).", "Together these used 33 vCPU-minutes."]}}